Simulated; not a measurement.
{"formula": "Cs2TlYBr6", "space_group": "P2_1/c", "property": "band gap", "method": {"name": "HSE06, without phonons or spin–orbit coupling, but for the values that name the coupling", "program": "dft", "known_error": "In our tests on ten halides of Tl or Pb, HSE06 without spin–orbit coupling missed the measured gap by 0.3 eV on average, either way."}, "notes": ["The change that spin–orbit coupling makes to the gap is from HSE06 made self-consistent with it.", "In our tests on five halides of Tl or Pb, HSE06's gap with the coupling was 0.4 to 1.0 eV narrower than the measured one.", "Coordinates of k are in the reciprocal axes of the conventional cell."], "structure": {"cell": {"a": 7.804, "b": 8.564, "c": 13.978, "beta": 122.96}, "sites": [["Cs", "4e", 0.2208, 0.0769, 0.7533], ["Tl", "2a", 0, 0, 0], ["Y", "2d", 0.5, 0, 0.5], ["Br", "4e", 0.1647, 0.17, 0.4648], ["Br", "4e", 0.2945, 0.7174, 0.4635], ["Br", "4e", 0.3426, 0.0121, 0.2672]], "relaxed_in": "r²SCAN+rVV10", "starting_structure": "a calculated one from the Alexandria database"}, "values": {"band_gap_eV": 4.56, "gap_type": "indirect", "valence_top_at": "zone-boundary point k = (0, 0.5, 0.5)", "conduction_bottom_at": "zone-boundary point k = (0.5, 0, 0)", "least_direct_gap_eV": 4.64, "least_direct_gap_at": "zone-boundary point k = (0.5, 0, 0)", "band_gap_with_spin_orbit_eV": 4.23, "least_direct_gap_with_spin_orbit_eV": 4.3}, "ground_state": {"method": "r²SCAN+rVV10", "program": "dft", "energy_above_hull_meV_per_atom": 22, "band_gap_eV": 4.0, "band_gap_with_spin_orbit_eV": 3.69, "magnetic_order": "none"}, "run_times": {"this_property": ["HSE06 single point with band energies (20 atoms, 8 k-points, bands at 6 k-points): 32 s on 32 vCPUs (Intel Xeon).", "HSE06 single point with band energies (20 atoms, 6 k-points, bands at 1 k-point): 23 s on 16 vCPUs (Intel Xeon).", "HSE06+SOC single point with band energies (20 atoms, 6 k-points, bands at 1 k-point): 1.8 min on 32 vCPUs (Intel Xeon).", "Together these used 81 vCPU-minutes."]}}